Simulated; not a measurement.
{"formula": "TaNi9Ga2", "space_group": "P4/mmm", "property": "optical response and colour of a metal", "method": {"name": "r²SCAN", "program": "dft", "known_error": "In our tests on 21 metals, its reflectance near 633 nm missed the measured one by 4 percentage points in the median, but by 19 to 28 in copper, TiN and AuAl₂, and in an earlier test by 38 in VN."}, "notes": ["The spectrum is that of independent particles, without local fields or spin–orbit coupling. The free electrons' damping isn't calculated, but taken as 0.1 eV. The transitions between bands are smeared by 0.1 eV, and their lifetimes, which would smooth peaks and dips, are left out.", "A reflectance is a flat surface's at normal incidence, and the colour is that of its mirror reflection in daylight. They and ε are means over polarisations. The film is free-standing and has that mean ε, and the sunlight is AM1.5G. The sphere is far smaller than the wavelength, and a value for a range is a mean over photon energy.", "These are the figures of the magnetic order that is given, and can change much with that order. The plasma energy and colour can be far off if the moments are false.", "The lowest plasmon is taken as the first energy at which ε₁ rises through zero with an ε₂ under 2, or under 5 if that zero is sharp. The strongest peak of energy loss can lie far higher. Over 8 eV ε₁ often grazes zero, so the plasmon can be many eV wide, and another zero could have counted. Its energy hasn't been tested against measurement."], "caution": "The crystal's structure or ground state is in some doubt; see the notes after the results.", "structure": {"cell": {"a": 3.586, "c": 10.597}, "sites": [["Ta", "1a", 0, 0, 0], ["Ni", "1c", 0.5, 0.5, 0], ["Ni", "2e", 0, 0.5, 0.5], ["Ni", "2h", 0.5, 0.5, 0.3363], ["Ni", "4i", 0, 0.5, 0.1707], ["Ga", "2g", 0, 0, 0.3383]], "relaxed_in": "r²SCAN", "starting_structure": "a calculated one, made by putting other elements into a structure from the Materials Project or the Crystallography Open Database and relaxing it with the learned potential PET-OMat"}, "values": {"unscreened_plasma_energy_of_free_electrons_eV": 2.51, "least_unscreened_plasma_energy_over_polarisations_eV": 2.23, "polarisation_of_plasmon_and_onset": "across c", "lowest_plasmon_eV": 17.62, "interband_onset_eV": null, "reflectance_percent": {"450 nm": 58, "550 nm": 61, "633 nm": 67, "650 nm": 68}, "permittivity_at_633_nm": {"ε1": -11, "ε2": 26}, "interband_ε2": {"0.5 eV": 33, "0.75 eV": 46, "1 eV": 56, "1.25 eV": 65, "1.5 eV": 63, "2 eV": 25, "3 eV": 15, "5 eV": 7.9}, "plasmonic_quality_−ε1/ε2_at_633_nm": 0.43, "colour_CIELAB": {"L*": 83, "a*": 2, "b*": 4, "C*": 5}, "sunlight_absorbed_by_an_opaque_piece_percent": 35, "daylight_through_a_10_nm_film_percent": 19, "width_of_hyperbolic_range_eV": 0.0, "absorption_of_a_small_sphere_in_water_um2_per_um3": {"400 to 700 nm": 13, "700 to 1350 nm": 2.3}, "mean_interband_ε2_from_800_to_2500_nm": 55}, "ground_state": {"method": "r²SCAN", "program": "dft", "energy_above_hull_meV_per_atom": 0, "magnetic_order": "ferromagnetic", "kind_of_order_is_decided_in_this_method": false}, "notes_on_the_results": {"notes": ["The free electrons' plasma energy is 2.51 eV (2.6 across c and 2.2 along c). The plasmon is given for light polarised across c, where the crystal conducts best. That polarisation's ε₁ first rises through zero at 0.32 eV, but with an ε₂ of 43 that is too damped to count as a plasmon. The lowest zero that is sharp, or has little loss, is the plasmon at 17.62 eV.", "Up to 8 eV, the mean ε₂ of the transitions between bands has a local peak of 66 at 1.3 eV. For light polarised across c, the ε₂ of the transitions between bands is already over 1 at 0.3 eV, the lowest energy that is looked at, so no onset is given. A clear window, in which it stays under 1 just above the plasmon, is looked for only where the plasmon lies under 5 eV.", "At 633 nm, depending on the polarisation, it reflects 66% across c and 69% along c, a contrast of 2 points by the unrounded values.", "The absorption of a small sphere of it in water has no strong, clear peak between 0.5 and 5 eV, but rises to 66 μm² per μm³ by 5 eV. The sphere's plasmon needs ε₁ near −3.5 and a small ε₂.", "The remaining notes are on the crystal's structure and ground state.", "The magnetic order is undecided, since the lowest states are too close to rank with confidence. DFT often gives a metal weak moments that the real one lacks, so this one's may not be real."]}, "run_times": {"this_property": ["r²SCAN single point with independent-particle optics (12 atoms, 784 k-points, 196-point k-mesh for the optics, 198 bands, k·p interpolation between the k-points, spin-polarised): 99 s on 16 vCPUs (AMD EPYC)."]}}